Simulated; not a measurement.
{"formula": "Rb3Ce3PaTe8", "space_group": "R-3m", "property": "magnetic ground state among collinear orders", "method": {"name": "r²SCAN+rVV10", "program": "dft", "known_error": "On compounds of Ce, Yb and the actinides in our tests, it told rightly whether a magnet has a net moment or is an antiferromagnet in 29 of 41, and gave moments to 30 of 43 that have no magnetic order. Its competing phases and elements may have used any of our builds. Put on one zero, their energies agreed within 0.13 meV per atom in nine of ten, but about one magnetic run in fifty ended in another state."}, "notes": ["The moments are spins alone, and a site's is that within a sphere whose radius is about 0.4 of its atom's shortest bond.", "A label such as Te2 counts that element's sites, in the structure's order.", "Few compounds of Pa have been made, so a missing competing phase is likelier than usual.", "r²SCAN leaves the 4f electron of trivalent Ce at the Fermi level, which can make an insulator a metal. A partly filled 4f shell has several states in r²SCAN, and a calculation can end in one that is up to 0.1 eV per atom above the lowest.", "A partly filled 5f shell has several states in r²SCAN, and a calculation can end in one that is up to 0.1 eV per atom above the lowest, with another gap and another ranking of the magnetic orders.", "The moments on protactinium are the spins alone, without the orbital moment, which opposes the spin and is usually as large or larger. The real moments on protactinium, and their order, may be quite different, or they may vanish.", "Spin–orbit coupling, which is left out, splits the 5f bands of protactinium, and may change the band gap markedly.", "Beside the open 4f shell of trivalent Ce, Eu or Yb, the gap in r²SCAN+rVV10 usually opens at the 4f levels, and was 4 to 8 times too narrow in our tests on five oxides.", "The moment on Ce is the spin alone, without the orbital moment, which opposes the spin and is usually larger."], "caution": "Some of these results are doubtful; see the notes after them.", "values": {"magnetic_order": "ferromagnetic", "kind_of_order_is_decided_in_this_method": false, "net_moment_μB_per_formula_unit": 4.0, "magnetisation_T": 0.074, "site_moments_μB": {"Ce": 1.04, "Pa": 1.04, "Te2": -0.03}}, "structure": {"cell": {"a": 9.217, "c": 25.575}, "sites": [["Rb", "9d", 0.5, 0, 0.5], ["Ce", "9e", 0.5, 0, 0], ["Pa", "3a", 0, 0, 0], ["Te", "6c", 0, 0, 0.264], ["Te", "18h", 0.1623, 0.8377, 0.0677]], "relaxed_in": "r²SCAN+rVV10", "starting_structure": "a calculated one from the Alexandria database"}, "ground_state": {"method": "r²SCAN+rVV10", "program": "dft", "energy_above_hull_meV_per_atom": 17}, "notes_on_the_results": {"notes": ["By their coarse meshes of k-points, the list's energies can be several meV off.", "The magnetic order is undecided, since the states that were compared may fill their orbitals differently. The values are for the one that ends lowest.", "This is the lowest state found from seven collinear starts. The list's distances and energies, per Ce or Pa atom, are from rougher runs with fewer k-points, on the structure relaxed from parallel spins. With the two compared states relaxed and with the full k-points, the lowest of them no longer lies lower. The list leaves out further states, from +3.6 up.", "The rougher runs and the final ones disagree by far more than their k-points explain, so they probably reached different fillings of the orbitals. So the differences from parallel spins in the list aren't couplings of the spins, and the order is in doubt.", "Its bands and formation energy have no values with spin–orbit coupling, since the further runs for that didn't find the crystal's gap again, even without the coupling.", "The sizes of their spin moments in μB with the coupling, and in brackets without it, are: Ce 1.03 (1.04), Pa 0.95 (0.96), net 3.91 (4.00) per formula unit."]}}